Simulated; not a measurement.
{"formula": "Mg8RuAg2", "space_group": "Immm", "property": "relaxed structure and formation energy", "method": {"name": "r²SCAN", "program": "dft", "known_error": "On alloys and other crystals with few anions or none in our tests, it missed measured formation enthalpies by 0.05 eV per atom and volumes by 1.5% on average. Its competing phases and elements may have used any of our builds. Put on one zero, their energies agreed within 0.13 meV per atom in nine of ten, but about one magnetic run in fifty ended in another state."}, "notes": ["A learned potential took the relaxation's first steps, and DFT finished it. No distortion of lower symmetry was looked for, except any that an order of spins or orbitals brings, so the crystal may be unstable against one.", "The hull is built from a list of measured and predicted phases of these elements, in the same method. Most of those were relaxed by a learned potential and then loosely by DFT, which in a few left the potential's cell as it was.", "In our tests the cohesive energies of 22 transition metals missed by 0.4 eV per atom on average, and a compound carries its elements' errors in proportion.", "The states at the Fermi level are averaged over about 0.1 eV.", "A label such as Mg1 counts that element's sites, in the structure's order.", "The formation energy is relative to hcp Mg, hcp Ru and fcc Ag.", "Our list of phases has no other structure of this formula, so none was compared."], "values": {"formation_energy_eV_per_atom": -0.078, "energy_above_hull_meV_per_atom": 50, "cohesive_energy_eV_per_atom": 2.42, "band_gap_eV": 0.0, "states_at_fermi_level_per_eV_per_atom": 0.34, "unenhanced_sommerfeld_coefficient_mJ_per_K2_per_mol_of_atoms": 0.79, "density_g_per_cm3": 4.03, "volume_Å3_per_atom": 19.15, "magnetic_order": "none", "dimensions_of_bonding": 3, "is_polar": false, "nearest_neighbours_Å": {"Mg–Ag": 2.79, "Mg–Ru": 2.79, "Mg–Mg": 2.84}, "neighbours": {"Mg1": "7 Mg (2 at 2.84, 4 at 2.92 and 1 at 2.97 Å), 2 Ag at 2.89 Å and 2 Ru at 3.23 Å", "Mg2": "2 Ru at 2.82 Å, 9 Mg at 2.84 to 3.33 Å and 2 Ag at 3.02 Å", "Mg3": "1 Ru at 2.79 Å, 3 Ag (1 at 2.79 and 2 at 2.90 Å) and 8 Mg at 2.92 to 3.39 Å", "Ru": "12 Mg (4 at 2.79, 4 at 2.82 and 4 at 3.23 Å)", "Ag": "10 Mg at 2.79 to 3.02 Å"}, "shortest_distances_of_other_pairs_Å": {"Ru–Ag": 3.65}, "lowest_mixture_of_other_formulas": [{"formula": "Mg26Ag7", "space_group": "Fm-3", "share_of_atoms": 0.625, "formation_energy_eV_per_atom": -0.117, "structure_is_from": "the Materials Project"}, {"formula": "Mg3Ru2", "space_group": "P4_132", "share_of_atoms": 0.227, "formation_energy_eV_per_atom": -0.138, "structure_is_from": "the Materials Project"}, {"formula": "Mg2Ag", "space_group": "Fd-3m", "share_of_atoms": 0.148, "formation_energy_eV_per_atom": -0.16, "structure_is_from": "Alexandria"}], "energy_above_that_mixture_meV_per_atom": 50}, "structure": {"cell": {"a": 4.544, "b": 7.567, "c": 12.255}, "sites": [["Mg", "4g", 0, 0.3041, 0], ["Mg", "4i", 0, 0, 0.136], ["Mg", "8l", 0, 0.2216, 0.3512], ["Ru", "2b", 0, 0.5, 0.5], ["Ag", "4j", 0.5, 0, 0.298]], "relaxed_in": "r²SCAN", "before_relaxation": {"source": "a calculated one from the Alexandria database", "space_group": "Immm", "cell": {"a": 4.53, "b": 7.541, "c": 12.601}, "sites": [["Mg", "4g", 0, 0.2999, 0], ["Mg", "4i", 0, 0, 0.1388], ["Mg", "8l", 0, 0.2226, 0.3519], ["Ru", "2b", 0, 0.5, 0.5], ["Ag", "4j", 0.5, 0, 0.3006]]}}, "notes_on_the_results": {"notes": ["No lower state came from starting with parallel or opposed spins."]}, "run_times": {"relaxation_and_ground_state": ["The learned potential PET-MAD, first guess at the structure, which DFT may not use (11 atoms): 13 s on 4 vCPUs (AMD EPYC).", "r²SCAN single point, 5 runs (11 atoms): from 10 s (192 k-points, light settings) to 19 s (192 k-points, spin-polarised, light settings) on 4 vCPUs (AMD EPYC), summing to 81 s.", "r²SCAN single point, 4 runs: from 8 s (11 atoms, 480 k-points) to 26 s (22 atoms, 128 k-points, spin-polarised, light settings) on 16 vCPUs (AMD EPYC), summing to 64 s.", "r²SCAN relaxation, 2 runs (11 atoms, 5 steps): 11 s (192 k-points) and 18 s (480 k-points) on 16 vCPUs (AMD EPYC).", "r²SCAN single point with band energies (11 atoms, 288 k-points, bands at 193 k-points): 16 s on 16 vCPUs (AMD EPYC).", "Together these used 35 vCPU-minutes."]}}